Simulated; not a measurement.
{"formula": "Pd4AgSb", "space_group": "C2/m", "property": "relaxed structure and formation energy", "method": {"name": "r²SCAN", "program": "dft", "known_error": "On alloys and other crystals with few anions or none in our tests, it missed measured formation enthalpies by 0.05 eV per atom and volumes by 1.5% on average. Its competing phases and elements may have used any of our builds. Put on one zero, their energies agreed within 0.13 meV per atom in nine of ten, but about one magnetic run in fifty ended in another state."}, "notes": ["A learned potential took the relaxation's first steps, and DFT finished it. No distortion of lower symmetry was looked for, except any that an order of spins or orbitals brings, so the crystal may be unstable against one.", "The values with spin–orbit coupling rest on a further run, with no atom moved. All the others leave it out.", "The hull is built from a list of measured and predicted phases of these elements, in the same method. Most of those were relaxed by a learned potential and then loosely by DFT, which in a few left the potential's cell as it was.", "In our tests the cohesive energies of 22 transition metals missed by 0.4 eV per atom on average, and a compound carries its elements' errors in proportion.", "The states at the Fermi level are averaged over about 0.1 eV.", "A label such as Pd1 counts that element's sites, in the structure's order.", "The formation energy is relative to fcc Pd (ferromagnetic in r²SCAN, unlike the real metal; the moments lower that metal by about 10 meV per Pd atom), fcc Ag and rhombohedral Sb.", "Our list of phases has no other structure of this formula, so none was compared."], "structure": {"cell": {"a": 9.002, "b": 3.91, "c": 5.82, "beta": 108.82}, "sites": [["Pd", "4i", 0.3332, 0, 0.1697], ["Pd", "4i", 0.3368, 0, 0.6657], ["Ag", "2a", 0, 0, 0], ["Sb", "2c", 0, 0, 0.5]], "relaxed_in": "r²SCAN", "before_relaxation": {"source": "a calculated one from the Alexandria database", "space_group": "C2/m", "cell": {"a": 9.071, "b": 3.945, "c": 5.874, "beta": 108.44}, "sites": [["Pd", "4i", 0.3326, 0, 0.1696], ["Pd", "4i", 0.3369, 0, 0.6653], ["Ag", "2a", 0, 0, 0], ["Sb", "2c", 0, 0, 0.5]]}}, "values": {"formation_energy_eV_per_atom": -0.252, "energy_above_hull_meV_per_atom": 59, "cohesive_energy_eV_per_atom": 3.89, "band_gap_eV": 0.0, "states_at_fermi_level_per_eV_per_atom": 0.4, "unenhanced_sommerfeld_coefficient_mJ_per_K2_per_mol_of_atoms": 0.95, "density_g_per_cm3": 11.22, "volume_Å3_per_atom": 16.16, "magnetic_order": "none", "formation_energy_with_spin_orbit_eV_per_atom": -0.247, "band_gap_with_spin_orbit_eV": 0.0, "states_at_fermi_level_with_spin_orbit_per_eV_per_atom": 0.41, "dimensions_of_bonding": 3, "is_polar": false, "nearest_neighbours_Å": {"Pd–Sb": 2.8, "Pd–Ag": 2.81, "Pd–Pd": 2.81}, "neighbours": {"Pd1": "7 Pd at 2.81 to 2.94 Å, 2 Sb at 2.81 Å and 3 Ag (2 at 2.83 and 1 at 2.84 Å) [cuboctahedron]", "Pd2": "3 Sb (2 at 2.80 and 1 at 2.87 Å), 7 Pd at 2.81 to 2.94 Å and 2 Ag at 2.81 Å [cuboctahedron]", "Ag": "10 Pd (4 at 2.81, 4 at 2.83 and 2 at 2.84 Å) and 2 Sb at 2.91 Å [cuboctahedron]", "Sb": "10 Pd (4 at 2.80, 4 at 2.81 and 2 at 2.87 Å) and 2 Ag at 2.91 Å [cuboctahedron]"}, "shortest_distances_of_other_pairs_Å": {"Ag–Ag": 3.91, "Sb–Sb": 3.91}, "lowest_mixture_of_other_formulas": [{"formula": "Pd20Sb7", "space_group": "R-3", "share_of_atoms": 0.4, "formation_energy_eV_per_atom": -0.439, "structure_is_from": "the Materials Project"}, {"formula": "Pd5Sb", "space_group": "C2/m", "share_of_atoms": 0.378, "formation_energy_eV_per_atom": -0.315, "structure_is_by_analogy": true}, {"formula": "PdAg3", "space_group": "P4/mmm", "share_of_atoms": 0.222, "formation_energy_eV_per_atom": -0.075, "structure_is_by_analogy": true}], "energy_above_that_mixture_meV_per_atom": 59}, "notes_on_the_results": {"notes": ["No lower state came from starting with parallel spins."]}, "run_times": {"relaxation_and_ground_state": ["The learned potential PET-MAD, first guess at the structure, which DFT may not use (6 atoms): 10 s on 4 vCPUs (AMD EPYC).", "r²SCAN single point, 5 runs (6 atoms): from 7 s (100 k-points, spin-polarised) to 23 s (972 k-points) on 4 vCPUs, summing to 72 s.", "r²SCAN relaxation (6 atoms, 450 k-points, 6 steps): 10 s on 16 vCPUs (AMD EPYC).", "r²SCAN single point with band energies (6 atoms, 480 k-points, bands at 596 k-points): 8 s on 16 vCPUs (AMD EPYC).", "r²SCAN single point with density of states (6 atoms, 240 k-points, 1,920-point k-mesh for the density of states): 7 s on 16 vCPUs (AMD EPYC).", "r²SCAN+SOC single point with density of states (6 atoms, 240 k-points, 1,920-point k-mesh for the density of states): 26 s on 16 vCPUs (AMD EPYC).", "Together these used 19 vCPU-minutes."]}}